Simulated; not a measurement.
{"material": "amorphous As₁₄Se₅₂Te₃₄", "family": "selector and phase-change alloys", "design": {"base": "Se", "second": "As", "second_percent": 14, "third": "Te", "third_percent": 34, "fourth": null, "fourth_percent": 0}, "nominal_atomic_percent": {"As": 14.0, "Se": 52.0, "Te": 34.0}, "method": "One cell of this glass, which learned potentials quenched from the melt and DFT then relaxed. One cell's values scatter about the glass's. The melts were cooled under a load, which was chosen to bring six trial glasses near their measured densities. So fast a quench leaves more disorder than a real glass has, and the composition may really crystallise or unmix. VASP then calculated the cells in r²SCAN+rVV10 at one k-point, without spin. A cell counts as relaxed if no force is over 0.15 eV/Å. A learned potential proposes how the ions follow a strain or a field, and directions in which it slides are pinned. That can leave one cell's modulus a fifth too high. The moduli are Voigt's averages, an upper bound. Neighbours are counted within 0.4 Å of the sum of their covalent radii but not across four-membered rings, and their means are over the atoms. The mean bond length averages each kind of bond's median. The formation energy is from the elements' crystals and molecules, whose runs had their own cutoff and k-meshes, with no correction. The electrons' responses are plain r²SCAN's. The spectrum is of independent electrons on a finer mesh, with the empty bands raised by HSE06's shift. Tauc's line is fitted where α is 100,000 to 400,000 per cm. The index is at 1550 nm, from that spectrum alone. The index leaves out the defects' absorption, below the Tauc gap or under 0.25 eV in r²SCAN. A nearly gapless cell's index can be a fifth from the others'.", "check_against_measurements": {"summary": "Against measurements on chalcogenide films and glasses, this method's mean error, and its root-mean-square error in a change, were: density 3% low and 4% (32 cases, and 1 with no value); Young's modulus 14% low and 20% (32 cases); index 7% high and 11% (18 cases); dielectric constant κ 4% high and 24% (8 cases, and 2 with no value); Tauc gap 22% low and 29% (27 cases). Over amorphous materials of all sorts, they were 1% high and 2% for 50 bond lengths, and 1% high and 13% for 53 coordination numbers. Between like materials the Tauc gap did no better than predicting no change. There were too few cases to judge dielectric constant κ. No formation energy or thermal conductivity was compared.", "properties": {"density": {"bar": "met", "least_change_taken_as_resolved": "10%"}, "Young's modulus": {"bar": "missed, with an error in a change of 20%, against a bar of 13% and 44% for predicting no change", "least_change_taken_as_resolved": "22%"}, "refractive index": {"bar": "missed, with an error in a change of 11%, against a bar of 3.5% and 22% for predicting no change", "least_change_taken_as_resolved": "13%"}, "mean bond length": {"bar": "missed, with an error in a change of 2.7% among films, against a bar of 2% and 22% for predicting no change", "least_change_taken_as_resolved": "4%"}, "mean coordination number": {"bar": "missed, with an error in a change of 13% (15% among films), against a bar of 10% and 69% for predicting no change", "least_change_taken_as_resolved": "17%"}}, "failed": {"Tauc gap, between like materials": "an error in a change of 29%, against a bar of 9% and 24% for predicting no change"}}, "atoms_in_the_cell": {"As": 14, "Se": 52, "Te": 34}, "density_g_per_cm3": 4.964, "youngs_modulus_gpa": 15.495, "mean_coordination": 2.22, "mean_bond_length_angstrom": 2.548, "formation_energy_ev_per_atom": 0.052, "bulk_modulus_gpa": 14.072, "shear_modulus_gpa": 5.885, "failures": [], "structure_from_the_learned_potential": {"cubic_cell_side_angstrom": 14.646, "positions_angstrom": {"As": [[6.569, 9.01, 14.014], [12.991, 9.678, 10.318], [3.325, 4.513, 14.14], [0.149, 12.073, 4.44], [2.594, 6.569, 7.721], [7.417, 4.612, 12.04], [11.63, 0.498, 4.647], [8.93, 1.044, 10.888], [8.172, 10.245, 10.664], [9.04, 12.569, 13.175], [13.537, 3.991, 7.438], [9.555, 12.788, 6.345], [12.089, 3.809, 3.918], [9.414, 3.522, 8.464]], "Se": [[0.584, 10.908, 13.713], [9.982, 10.497, 12.283], [7.162, 3.222, 9.176], [0.339, 8.292, 9.933], [13.052, 11.074, 8.31], [11.108, 8.403, 9.517], [4.196, 8.367, 7.245], [10.492, 14.308, 12.168], [6.132, 3.035, 3.266], [9.319, 12.65, 8.752], [8.546, 4.745, 5.712], [6.96, 10.3, 5.803], [3.73, 7.908, 0.766], [3.407, 13.833, 12.762], [12.495, 5.211, 9.196], [3.192, 4.904, 1.918], [11.989, 5.104, 5.961], [12.901, 9.21, 5.478], [2.895, 10.562, 10.767], [7.942, 9.039, 2.464], [8.413, 2.484, 12.78], [14.081, 7.329, 4.546], [6.615, 14.483, 4.859], [13.162, 7.918, 12.836], [7.223, 12.283, 11.609], [1.892, 10.59, 5.276], [6.827, 8.517, 11.702], [14.185, 4.433, 2.95], [13.786, 1.293, 5.451], [2.57, 2.255, 13.882], [5.832, 1.447, 0.153], [11.883, 13.146, 6.028], [11.47, 2.421, 0.786], [8.777, 5.685, 10.314], [12.229, 14.248, 2.482], [2.662, 14.458, 4.884], [8.776, 9.564, 0.316], [0.472, 7.753, 7.617], [10.775, 2.435, 10.235], [9.296, 1.524, 6.906], [14.408, 2.774, 11.297], [6.292, 6.701, 0.03], [13.902, 10.965, 2.527], [8.36, 5.638, 14.027], [2.503, 5.668, 5.471], [3.05, 0.343, 8.681], [8.52, 0.069, 1.239], [5.779, 12.226, 0.611], [1.827, 3.647, 8.663], [11.848, 6.288, 0.788], [1.195, 5.584, 13.729], [3.743, 3.773, 10.102]], "Te": [[6.092, 6.914, 8.234], [5.243, 13.74, 9.438], [4.662, 12.96, 5.469], [11.735, 12.826, 9.76], [1.616, 13.457, 2.73], [0.329, 2.004, 2.521], [0.749, 7.864, 2.477], [4.006, 11.349, 13.018], [6.12, 3.913, 5.571], [4.305, 6.188, 10.598], [4.608, 11.064, 8.948], [10.443, 5.621, 2.773], [9.21, 2.378, 2.063], [2.621, 3.18, 6.241], [2.189, 7.967, 13.451], [5.565, 0.507, 12.334], [11.403, 4.338, 13.761], [0.001, 2.453, 13.854], [4.703, 14.296, 1.545], [12.846, 10.001, 14.223], [0.176, 13.43, 13.72], [9.972, 13.007, 2.571], [1.152, 13.316, 8.771], [7.7, 7.211, 5.659], [6.706, 1.338, 7.028], [3.25, 2.613, 2.981], [10.575, 7.102, 11.707], [2.926, 9.476, 3.16], [11.615, 10.149, 3.498], [9.501, 10.133, 5.997], [14.371, 5.337, 10.943], [12.528, 1.545, 7.774], [14.333, 14.134, 10.986], [6.479, 11.079, 3.254]]}}, "structure_relaxed_by_dft": {"cubic_cell_side_angstrom": 14.699, "positions_angstrom": {"As": [[6.592, 9.091, 14.068], [12.983, 9.771, 10.125], [3.454, 4.45, 14.282], [0.439, 11.715, 4.681], [2.658, 6.72, 7.797], [7.339, 4.498, 12.177], [12.026, 0.527, 4.479], [8.853, 1.032, 10.99], [8.209, 10.264, 10.763], [9.008, 12.596, 13.254], [13.636, 4.05, 7.479], [9.524, 13.437, 6.073], [12.33, 3.782, 3.953], [9.374, 3.79, 8.952]], "Se": [[0.431, 10.942, 13.699], [9.981, 10.486, 12.44], [7.2, 2.888, 9.309], [0.278, 8.385, 9.797], [12.938, 11.154, 8.146], [11.083, 8.445, 9.48], [4.316, 8.538, 7.433], [10.465, 14.286, 12.216], [6.32, 3.209, 3.251], [9.116, 12.665, 8.366], [8.747, 4.689, 5.864], [7.108, 10.084, 6.006], [3.458, 8.67, 14.551], [3.237, 14.132, 12.846], [12.528, 5.116, 9.313], [3.237, 4.964, 1.976], [12.173, 5.197, 5.922], [12.758, 9.022, 5.315], [2.771, 10.729, 10.906], [7.778, 9.103, 2.534], [8.388, 2.451, 12.944], [13.975, 7.345, 4.326], [6.516, 0.069, 4.551], [13.156, 7.979, 12.895], [7.156, 12.251, 11.705], [2.215, 10.193, 5.299], [6.953, 8.48, 11.782], [14.345, 4.491, 2.854], [14.097, 1.307, 5.512], [2.642, 2.195, 14.043], [5.986, 1.365, 0.236], [11.903, 13.242, 5.873], [11.613, 2.36, 0.601], [8.742, 5.663, 10.455], [12.627, 14.144, 2.348], [2.68, 14.449, 5.245], [8.788, 9.591, 0.415], [0.482, 7.78, 7.5], [10.773, 2.368, 10.397], [9.486, 1.429, 6.679], [14.51, 2.636, 11.44], [6.186, 6.778, 0.011], [14.187, 10.781, 2.633], [8.183, 5.601, 14.175], [2.833, 5.728, 5.618], [2.86, 0.501, 8.867], [8.704, 14.633, 1.2], [5.672, 12.149, 0.88], [1.777, 3.943, 8.77], [11.854, 6.223, 0.787], [1.353, 5.493, 13.744], [3.466, 3.971, 10.502]], "Te": [[6.295, 7.148, 8.338], [5.102, 13.979, 9.525], [4.86, 13.151, 5.601], [11.452, 12.813, 9.605], [1.744, 13.352, 3.115], [0.562, 2.092, 2.579], [0.622, 8.554, 2.306], [3.652, 11.597, 13.153], [6.35, 3.957, 5.597], [4.328, 6.292, 10.877], [4.546, 11.299, 9.082], [10.525, 5.406, 2.765], [9.446, 2.235, 2.027], [2.789, 3.258, 6.499], [2.317, 7.66, 12.633], [5.533, 0.512, 12.413], [11.361, 4.338, 13.737], [0.085, 2.388, 13.999], [4.654, 14.397, 1.597], [12.761, 10.071, 14.326], [0.039, 13.45, 13.543], [10.388, 12.949, 2.269], [1.06, 13.423, 8.76], [7.817, 7.24, 5.941], [6.963, 1.269, 6.885], [3.417, 2.717, 3.112], [10.912, 7.201, 11.801], [3.279, 9.495, 3.111], [10.517, 9.164, 3.812], [9.59, 10.538, 6.13], [14.393, 5.202, 11.066], [12.673, 1.596, 7.7], [14.071, 14.054, 10.903], [6.263, 11.142, 3.32]]}}, "run_times": ["melt and quench on a learned NEP in LAMMPS, and an anneal on PET-MAD-S 1.6, 6 runs (100 atoms): 955 to 1,191 s each on 4 vCPUs (AMD EPYC).", "r²SCAN+rVV10 relaxation in VASP, 6 runs (100 atoms): 549 to 3,042 s each on 16 vCPUs (AMD EPYC, Intel Xeon).", "a step, with no result, 4 runs: 67 to 153 s each on 16 vCPUs (AMD EPYC, Intel Xeon).", "r²SCAN+rVV10 elastic constants in VASP, 6 runs (100 atoms): 614 to 2,065 s each on 16 vCPUs (AMD EPYC, Intel Xeon).", "HSE06 levels in VASP, 4 runs (100 atoms): 183 to 287 s each on 16 vCPUs (AMD EPYC, Intel Xeon).", "r²SCAN optical spectrum in VASP, 4 runs (100 atoms): 457 to 1,064 s each on 16 vCPUs (AMD EPYC, Intel Xeon)."]}